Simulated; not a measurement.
{"formula": "Fr2HoAgF6", "space_group": "Fm-3m", "property": "band gap", "method": {"name": "HSE06, without phonons or spin–orbit coupling, but for the values that name the coupling", "program": "our DFT code", "known_error": "In our tests on ten ionic halides to which it gave 4 to 6 eV, HSE06 was 1.1 to 2.6 eV narrower than the measured band gap."}, "notes": ["Real 4f levels can lie within the gap, and absorb light below it.", "The remaining notes are on the crystal's structure and ground state.", "Nearly all the compounds of Fr from which the hull is built are copies of like elements' compounds, so a missing competing phase is likelier than usual.", "Ho is calculated as trivalent, with its 4f electrons held in the core, so their moment and levels are left out. Its PAW file is pslibrary's, regenerated with an added f projector that was set by agreement with VASP.", "The ground state's values with spin–orbit coupling are our DFT code's without it, plus the changes that VASP finds in r²SCAN, since our DFT code can't add it with our PAW files that hold 4f electrons in the core."], "structure": {"cell": {"a": 9.269}, "sites": [["Fr", "8c", 0.25, 0.25, 0.25], ["Ag", "4a", 0, 0, 0], ["Ho", "4b", 0.5, 0.5, 0.5], ["F", "24e", 0.2672, 0, 0]], "relaxed_in": "r²SCAN", "starting_structure": "a guess, made by putting other elements into another crystal's structure, with its cell estimated from like compounds, by learned potentials and a fit to DFT's volumes"}, "values": {"band_gap_eV": 5.13, "gap_type": "indirect", "valence_top_at": "L", "conduction_bottom_at": "Γ", "least_direct_gap_eV": 5.41, "least_direct_gap_at": "Γ", "band_gap_with_spin_orbit_eV": 5.05, "least_direct_gap_with_spin_orbit_eV": 5.32}, "ground_state": {"method": "r²SCAN", "program": "our DFT code", "energy_above_hull_meV_per_atom": 0, "band_gap_eV": 3.73, "band_gap_with_spin_orbit_eV": 3.65, "magnetic_order_without_4f_moments": "none"}, "notes_on_the_results": {"notes": ["The gap with spin–orbit coupling is HSE06's, less the 0.08 eV that the coupling takes from the gap in VASP's r²SCAN on this structure. That is only an estimate. The least direct gap with it is estimated in the same way. The coupling can't be added in our DFT code, since our PAW files with 4f electrons in the core are only scalar-relativistic."]}, "run_times": {"this_property": ["Our DFT code, HSE06 single point with band energies (10 atoms, 3×3×3 k-mesh, bands at 3 k-points): 95 s on 16 vCPUs (Intel Xeon)."]}}